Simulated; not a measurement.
{"material": "amorphous Hf₃₉Al₃₂Zr₂₉ oxide", "nominal_atomic_percent": {"Al": 11.27, "Hf": 13.73, "O": 64.79, "Zr": 10.21}, "how_its_cells_were_made": "The learned potential PET-MAD-S 1.6 cooled 6 melts of about 99 atoms (starting temperature 4200 to 4500 K) at 93 to 99 K/ps, with its pressure corrected to DFT's, to 45% of their starting temperature, and then to 300 K in a few ps. VASP, in r²SCAN+rVV10 without spin, then relaxed each glass's atoms and volume at 0 K. Springs kept the hot anions from pairing. So fast a quench leaves more disorder than a real glass has, and the composition may really crystallise or unmix.", "cells": 6, "density": {"method": "The volume that VASP's r²SCAN+rVV10 gave after the learned potential's quench.", "known_error": "It was 4% from the measured density (root mean square) in 45 oxide glasses and dense films.", "g_per_cm3": 6.63}, "thermal_conductivity": {"method": "Calculated by the harmonic theory of Allen and Feldman, in r²SCAN+rVV10 without spin, by our plane-wave PAW DFT code. That relaxed each cell's atoms again at its volume, to 0.003 eV/Å, and found its force constants by perturbation theory, at 500 eV and Γ. They were interpolated to 4×4×4 wavevectors, with the long-ranged forces of the Born charges. A mode's diffusivity sums its couplings to the others by the heat flux, and we gave that sum's delta function a Gaussian's standard deviation of 1.2 to 1.3 meV, which is four spacings of the lower half of the modes. The modes have Bose–Einstein statistics, and the structure is frozen at every temperature. Anharmonicity, the long free paths of sound waves, any electrons' heat and a film's interfaces are left out.", "known_error": "It usually reads low, and it failed its check on films. For about 55 bulk oxide glasses at room temperature, it gave a median 0.8 of the measured value, and 0.65 to 1.1 for eight in ten. About a quarter of those were measured as diffusivities, which we multiplied by our own heat capacities. For 19 oxide and nitride films the median was 0.8 too, but that range was 0.5 to 1.6, and it predicted the changes between one laboratory's films no better than assuming none. In–Zn and In–Ga–Zn oxides read 0.45 to 0.75, and no oxide of Hf or Zr could be checked. Other temperatures are nearly unchecked, and the cold values can be much lower still, as Si₃N₄'s was at 100 K.", "numerical_tests": "In tests on three to fourteen oxide cells each, other k-points, a higher cutoff or HSE06 moved the value at 300 K by under 2%. Twice the atoms moved Al₂O₃'s by 2%, and SiO₂'s by −1 ± 8%. VASP's force constants, with our own sum, agreed within 3% in two cells.", "at_300_k_w_per_m_k": 0.925, "its_standard_error_over_the_cells": 0.01, "by_cell_at_300_k_w_per_m_k": {"1": 0.858, "2": 0.95, "3": 0.956, "4": 0.922, "5": 0.927, "6": 0.939}, "thermal_diffusivity_at_300_k_mm2_per_s": 0.364, "by_temperature_w_per_m_k": {"100 K": 0.406, "150 K": 0.593, "200 K": 0.739, "250 K": 0.847, "300 K": 0.925, "400 K": 1.03, "500 K": 1.08, "600 K": 1.12}}, "minimum_thermal_conductivity": {"method": "Cahill and Pohl's formula, for comparison, with the speeds of sound from Voigt's averages of VASP's r²SCAN+rVV10 elastic constants. For those a learned potential proposed how the ions follow a strain.", "known_error": "For about 75 oxides and nitrides, the value at 300 K was a median 1.0 times the measured one, and 0.7 to 1.6 for eight in ten. Such cells' Young's moduli average about a fifth under the measured ones, so the speeds are probably a tenth low.", "longitudinal_and_transverse_speeds_km_per_s": [5.41, 2.85], "at_300_k_w_per_m_k": 1.0, "at_high_temperature_w_per_m_k": 1.2}, "thermodynamics": {"method": "Our harmonic sums over the same r²SCAN+rVV10 modes of our DFT code, at constant volume.", "known_error": "They weren't checked against measurements. They leave out anharmonicity, expansion, the glass transition and the configurational entropy.", "heat_capacity_j_per_g_k": {"100 K": 0.143, "150 K": 0.225, "200 K": 0.292, "250 K": 0.344, "300 K": 0.383, "400 K": 0.434, "500 K": 0.463, "600 K": 0.481}, "vibrational_entropy_at_300_k_j_per_k_and_mole_of_atoms": 17.8, "zero_point_energy_mev_per_atom": 74.5}, "vibrations": {"method": "Our sums over the same harmonic r²SCAN+rVV10 modes and Allen–Feldman diffusivities of our DFT code, with the cells pooled. A participation ratio is 1 where all atoms share a mode's energy equally.", "known_error": "They weren't checked against measurements. In four cells of various glasses, VASP's wavenumbers agreed within about 5 cm⁻¹ (root mean square). So small a cell describes the lowest band poorly, and overstates a localised mode's participation ratio.", "columns": ["per cent of the modes", "their mean diffusivity in mm²/s", "per cent of the conductivity at 300 K", "their mean participation ratio at Γ", "per cent of the infrared intensity at Γ, by the Born charges of every cell"], "by_wavenumber_per_cm": {"0 to 50": [1.2, 0.992, 4.4, 0.15, 0.1], "50 to 100": [5.8, 0.536, 11.6, 0.18, 0.8], "100 to 150": [8.0, 0.409, 12.1, 0.24, 1.4], "150 to 200": [7.8, 0.385, 10.7, 0.34, 2.9], "200 to 250": [8.0, 0.352, 9.7, 0.4, 5.8], "250 to 300": [7.6, 0.339, 8.4, 0.42, 8.0], "300 to 350": [7.4, 0.337, 7.8, 0.43, 10.6], "350 to 400": [7.2, 0.328, 6.8, 0.41, 11.4], "400 to 450": [7.2, 0.336, 6.6, 0.38, 9.9], "450 to 500": [6.9, 0.329, 5.7, 0.37, 10.6], "500 to 550": [6.5, 0.311, 4.7, 0.36, 8.5], "550 to 600": [5.9, 0.283, 3.5, 0.32, 8.2], "600 to 650": [4.4, 0.296, 2.4, 0.3, 5.8], "650 to 700": [3.9, 0.309, 2.1, 0.3, 4.0], "700 to 750": [4.0, 0.276, 1.7, 0.25, 4.0], "750 to 800": [3.6, 0.242, 1.2, 0.2, 3.7], "800 to 850": [2.5, 0.192, 0.6, 0.14, 1.7], "850 to 900": [1.6, 0.146, 0.2, 0.08, 1.6], "900 to 950": [0.4, 0.118, 0.0, 0.04, 0.7], "950 to 1000": [0.1, 0.011, 0.0, 0.02, 0.1]}}, "dielectric_response": {"method": "Perturbation theory in r²SCAN+rVV10 by our DFT code, on a shifted 2×2×2 mesh, with the ions' part from the harmonic modes at Γ. One soft mode can dominate that part in a cell, so these are medians over every cell.", "known_error": "These weren't themselves checked against measurements. In 356 oxide cells both constants were a median 2% above those of a method in VASP, whose static constant erred by about 25% against measured oxides. That one was 1.6 to 1.8 times too high for five of nine films with much La or Zr, and only 0.4 to 0.6 of the four highest measured constants, those of Nb₂O₅, SrTa₂O₆, LaLuO₃ and a bismuth borate.", "electronic_dielectric_constant": 4.06, "static_dielectric_constant": 17.7, "mean_born_charges_e": {"Al": 2.99, "Hf": 4.91, "O": -2.33, "Zr": 4.95}}, "run_times": ["r²SCAN+rVV10 relaxation, perturbation theory with a field and Allen–Feldman sums in our DFT code, 6 runs (97 to 102 atoms): 461 to 610 s each on 16 vCPUs (AMD EPYC)."]}